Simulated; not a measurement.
{"formula": "Zr2Rh5Ir", "space_group": "Pbam", "property": "electric field gradients and quadrupole couplings", "method": {"name": "r²SCAN", "program": "dft", "known_error": "These runs use's own PAW data, which differ from the ground state's."}, "notes": ["The gradients are for atoms at rest. Vzz is the tensor's principal value of largest size. A coupling is the size of eQVzz/h, for the isotope's tabulated quadrupole moment Q (Stone, IAEA, INDC(NDS)-0833, 2021). A site's number counts its element's sites in the structure's order.", "Spin–orbit coupling is left out, which can move the gradients at and beside Ir. In our tests it moved some heavy elements' by next to nothing, and Bi's in Bi₂Se₃ by over half."], "caution": "Some of these results are doubtful; see the notes after them.", "values": {"sites": {"Zr": {"Vzz_1e21_V_per_m2": 0.62, "asymmetry": 0.09, "isotope": "91Zr", "quadrupole_coupling_size_MHz": 2.66, "highest_NQR_line_MHz": 0.795}, "Rh1": {"Vzz_1e21_V_per_m2": -4.42, "asymmetry": 0.11}, "Rh2": {"Vzz_1e21_V_per_m2": -4.19, "asymmetry": 0.2}, "Rh3": {"Vzz_1e21_V_per_m2": -4.67, "asymmetry": 0.02}, "Ir": {"Vzz_1e21_V_per_m2": -8.88, "asymmetry": 0.03, "Vzz_axis": "at 45° to its shortest bond (to Rh)", "isotope": "191Ir", "quadrupole_coupling_size_MHz": 175, "highest_NQR_line_MHz": 87.6}}}, "structure": {"cell": {"a": 5.564, "b": 11.128, "c": 3.934}, "sites": [["Zr", "4g", 0.2483, 0.1257, 0], ["Rh", "2b", 0, 0, 0.5], ["Rh", "4g", 0.2487, 0.3761, 0], ["Rh", "4h", 0.0015, 0.7488, 0.5], ["Ir", "2d", 0, 0.5, 0.5]], "relaxed_in": "r²SCAN", "starting_structure": "a guess, made by putting other elements into another crystal's structure, and relaxing or resizing it with learned potentials"}, "ground_state": {"method": "r²SCAN", "program": "dft", "energy_above_hull_meV_per_atom": 0, "magnetic_order": "none"}, "notes_on_the_results": {"notes": ["Among the atoms of Ir, Vzz lies along 2 different directions.", "By Löwdin's projections in the DFT code, Ir's d orbitals hold 7.94 electrons, and dxy + dx²−y² − (dxz + dyz)/2 − dz² is +0.07, with z along the axis of Vzz. These counts move charge from anions to cations, so they compare only between sites with like neighbours, and to about 0.03 electron. A positive imbalance makes Vzz more positive, but uneven p orbitals, which aren't counted, often outweigh it.", "The gradient at Ir is less sure than the known error says.", "At Zr, Rh1, Rh2 and Rh3, a coarser mesh of k-points may change the gradient by up to a quarter, or by 0.04 × 10²¹ V/m² where it is small."]}, "run_times": {"this_property": ["r²SCAN single point with electric field gradients (16 atoms, 704 k-points): 4.3 min on 4 vCPUs (Intel Xeon).", "r²SCAN single point with electric field gradients on a coarser k-mesh as a check (16 atoms, 378 k-points): 87 s on 4 vCPUs (Intel Xeon).", "r²SCAN single point (16 atoms, 378 k-points): 30 s on 16 vCPUs (AMD EPYC).", "Together these used 31 vCPU-minutes."]}}